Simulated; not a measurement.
{"material": "amorphous SiO₂/largely crystalline HfO₂ with an oxide layer of 50% Be and 50% P", "family": "dipole layers between amorphous silica and largely crystalline hafnia", "design": {"dopant": "Be", "codopant": "P", "share": 50}, "added_cations_1e14_per_cm2": {"Be": 3.63, "P": 3.63}, "method": "Learned potentials made this structure. NEP89 quenched the two films, and PET-MAD relaxed them, and then, with every mass set to 25 u, melted the middle of the stack at 5000 K, held it at 3200 K for 4.5 ps, cooled it to 1400 K in 9 ps and then to 100 K, and relaxed it. r²SCAN at 500 eV (PAW, Γ point, dipole correction) then relaxed it for up to 12 steps, towards 0.12 eV/Å. Atoms tagged 0 stayed where the potentials put them, and those tagged 2 moved as one body. The undoped stacks' and crystalline oxides' values were calculated beforehand in the DFT code, with the same PAW files. A threshold shift is the vacuum step of a blank, which is the same stack with a layer of HfO₂, less this stack's. In trials with P alone, no chain of bonds joined the silica to the hafnia in 3 of 16 cells. The shift of such a cell is that of two separate faces with the oxide between them, and not of a bonded gate stack.", "check_against_measurements": "This method missed its check: for six elements, differences between mean shifts were 0.32 V off, where 0.25 was allowed and predicting no change gives 0.44. That supports a large change's direction, and not its size. The other quantities are unchecked. No measured shift was compared for Be. No measured shift was compared for P.", "limits": "There is no silicon channel, gate metal or fixed charge, and the layer was put at the interface by hand. The potentials have no explicit long-range electrostatics. PET-MAD's energies favour large dipoles more than r²SCAN's do, so it probably exaggerates differences between layers. The slab's free faces can set its gap. The melt's height is fixed by an assumed volume for each oxide, which the added thickness mostly repeats.", "note": "This is one small glass. Its step scatters from glass to glass by 0.6 to 1.2 V, depending on the layer, so only the mean of many is a prediction. A state's shares are as the DFT code divides it among the atoms, and another division would give other shares.", "zero_of_the_shifts": "The blank only adds HfO₂ to HfO₂, which should shift nothing, yet its vacuum step lies 0.26 ± 0.05 V from that of the stack with no layer, for an unknown cause. So the zero of these shifts is unsure by about that much, and those from the blank were mostly more negative than the measured ones. This layer's mean shift is negative from the blank and positive from the stack with no layer, so the calculation doesn't show which way it moves a threshold.", "threshold_shift_of_all_cells_V": {"mean": -0.254, "standard_error": 0.106, "cells": 126, "mean_from_the_stack_with_no_layer": 0.026}, "r2SCAN": {"vacuum_step_hafnia_less_silica_eV": -2.289, "slab_gap_eV": 4.102, "highest_filled_state_shares": {"O": 0.94, "Si": 0.0, "Hf": 0.01, "Be": 0.0, "P": 0.04}, "lowest_empty_state_shares": {"O": 0.4, "Si": 0.0, "Hf": 0.6, "Be": 0.0, "P": 0.0}, "threshold_shift_V": 0.874, "largest_force_left_eV_per_angstrom": 0.078, "dopants": {"Be": {"effective_coordination_number": 3.16, "oxygen_bond_angstrom": 1.582, "share_of_its_oxygens_on_Si": 0.08, "share_of_its_oxygens_on_Hf": 0.5}, "P": {"effective_coordination_number": 3.89, "oxygen_bond_angstrom": 1.537, "share_of_its_oxygens_on_Si": 0.06, "share_of_its_oxygens_on_Hf": 0.56}}, "Si_O_Si_bridges": 47, "oxygens_on_one_Si": 2, "O_O_bonds": 0}, "structure_from_the_learned_potentials": {"cell_angstrom": [10.5, 10.5, 29.0], "elements": "O O O O O Si Si O Si Si Si O Si Si O O O Si O Si Si O O Si Si Si O O O O O Si O O O O O O O O Si O O O Si O O O O O O O O Si O O O Si Si O Si Si Si O Si O Si O O O O O Hf O O O Hf O Hf O O O O O O O Hf O O O Hf Hf O O O O Hf O O O O O O Hf Hf O Hf O Hf O O Hf O O Hf Hf O O Hf O Hf O Hf O Hf O Hf O O Hf O Hf O O Hf O O O O O O O Hf Hf Be O P O Be P O O O O O O P Be O O Be P O O O O", "tags": "1010110000001111001011010011000100110011101000010101110010110100101101102112222212121122122122212121111111122221112221122112111222121212212112111111111111111111111111", "positions_angstrom": [[9.922, 7.466, 10.735], [6.463, 9.793, 5.251], [8.295, 6.003, 12.211], [7.145, 3.904, 5.632], [5.44, 5.787, 11.911], [9.323, 0.804, 9.01], [5.062, 9.721, 6.089], [4.737, 3.018, 6.175], [2.286, 0.317, 6.169], [1.471, 7.931, 7.438], [6.609, 5.971, 8.524], [3.157, 4.156, 7.905], [2.075, 5.752, 11.798], [9.657, 5.954, 11.307], [1.23, 8.126, 9.004], [3.067, 4.691, 12.522], [5.326, 6.929, 8.15], [5.747, 4.28, 6.367], [2.477, 7.213, 12.329], [3.699, 2.698, 7.365], [0.32, 8.72, 10.19], [4.912, 3.354, 11.165], [3.79, 0.089, 5.533], [4.659, 4.462, 12.362], [8.681, 3.822, 6.2], [6.807, 9.943, 8.519], [9.877, 9.977, 9.775], [4.168, 8.614, 10.998], [4.597, 8.189, 5.98], [6.177, 4.528, 7.918], [0.676, 4.201, 8.544], [4.019, 2.334, 10.181], [8.748, 3.639, 7.82], [8.982, 10.395, 5.312], [0.495, 5.493, 12.117], [6.976, 6.151, 10.038], [1.889, 9.407, 6.881], [8.011, 6.479, 7.804], [9.744, 2.203, 9.736], [7.693, 0.759, 8.941], [2.149, 4.295, 9.177], [4.516, 2.015, 8.584], [4.118, 1.795, 13.615], [9.978, 0.842, 7.528], [9.97, 1.032, 5.913], [5.452, 10.163, 7.629], [8.366, 7.775, 5.489], [2.528, 2.991, 10.064], [2.732, 6.909, 7.186], [1.417, 9.272, 11.238], [0.962, 0.732, 5.305], [3.185, 9.854, 13.013], [3.832, 0.995, 11.038], [2.801, 8.735, 11.899], [9.45, 2.54, 5.553], [2.49, 1.681, 7.043], [6.662, 8.015, 12.009], [7.912, 9.303, 5.83], [5.694, 9.101, 11.308], [6.414, 9.247, 9.876], [9.066, 6.73, 6.544], [6.856, 6.475, 11.603], [4.341, 6.862, 6.84], [4.889, 5.607, 5.935], [4.201, 0.579, 12.591], [9.337, 5.275, 5.862], [9.736, 3.702, 9.098], [5.672, 10.371, 12.317], [0.046, 7.358, 6.874], [2.286, 5.581, 10.165], [9.344, 4.809, 10.198], [7.828, 9.237, 7.464], [9.579, 9.344, 22.209], [4.222, 2.515, 16.37], [6.757, 2.184, 19.722], [0.192, 0.594, 21.929], [6.911, 7.593, 23.3], [5.759, 2.343, 23.739], [4.32, 2.342, 22.219], [2.951, 9.335, 23.681], [6.213, 7.624, 18.174], [0.507, 5.844, 23.745], [1.499, 2.355, 19.901], [5.76, 5.847, 23.739], [5.429, 5.428, 16.144], [9.298, 2.292, 20.079], [6.911, 4.094, 23.305], [2.95, 5.838, 23.693], [3.975, 5.865, 20.091], [0.193, 4.092, 21.932], [9.576, 2.344, 22.211], [2.569, 7.416, 19.657], [2.914, 0.592, 21.734], [5.44, 4.092, 21.923], [2.951, 2.334, 23.698], [4.01, 9.086, 19.945], [9.578, 5.844, 22.208], [4.052, 2.426, 20.07], [0.507, 2.341, 23.749], [1.464, 9.299, 19.974], [6.788, 9.442, 19.778], [7.527, 4.567, 14.881], [9.496, 4.059, 18.321], [5.225, 2.322, 18.342], [0.199, 2.293, 18.143], [1.729, 8.222, 17.718], [0.13, 9.454, 18.474], [5.441, 7.59, 21.913], [4.322, 5.84, 22.218], [2.917, 7.58, 21.733], [8.198, 2.347, 23.677], [7.798, 7.568, 19.625], [4.129, 0.629, 18.38], [1.36, 5.728, 19.484], [1.659, 7.589, 23.318], [1.658, 4.089, 23.325], [8.167, 4.093, 21.72], [3.616, 6.841, 17.872], [5.481, 5.733, 18.149], [8.167, 0.598, 21.72], [6.908, 0.594, 23.302], [4.147, 4.119, 18.188], [2.59, 0.619, 19.671], [8.198, 9.344, 23.669], [2.628, 4.074, 19.616], [9.36, 0.553, 18.131], [8.016, 0.585, 19.63], [2.915, 4.081, 21.741], [0.508, 9.341, 23.746], [4.324, 9.34, 22.211], [6.556, 0.418, 17.581], [1.66, 0.59, 23.32], [1.862, 3.486, 17.69], [0.195, 7.594, 21.924], [7.986, 4.013, 19.651], [5.76, 9.344, 23.732], [8.199, 5.847, 23.672], [9.311, 9.303, 20.08], [8.169, 7.591, 21.717], [6.779, 3.753, 17.853], [6.755, 5.703, 19.75], [5.438, 0.594, 21.917], [8.34, 3.594, 16.429], [5.223, 9.389, 18.362], [7.538, 8.024, 15.064], [7.456, 9.569, 15.585], [6.825, 0.412, 15.969], [7.974, 5.87, 17.171], [10.374, 5.539, 18.777], [6.217, 5.392, 14.838], [3.97, 8.96, 16.77], [7.611, 1.714, 15.802], [8.96, 7.459, 15.491], [1.347, 0.532, 18.037], [5.473, 0.503, 15.318], [10.425, 6.188, 17.257], [2.951, 7.805, 16.748], [3.21, 3.465, 16.977], [5.307, 4.484, 13.911], [9.004, 8.05, 17.927], [4.5, 1.702, 15.089], [9.117, 6.845, 16.868], [9.277, 5.957, 19.967], [6.556, 6.852, 14.49], [2.574, 7.194, 15.485], [10.034, 2.689, 16.304]]}, "structure_after_r2SCAN": {"cell_angstrom": [10.5, 10.5, 29.0], "elements": "O O O O O Si Si O Si Si Si O Si Si O O O Si O Si Si O O Si Si Si O O O O O Si O O O O O O O O Si O O O Si O O O O O O O O Si O O O Si Si O Si Si Si O Si O Si O O O O O Hf O O O Hf O Hf O O O O O O O Hf O O O Hf Hf O O O O Hf O O O O O O Hf Hf O Hf O Hf O O Hf O O Hf Hf O O Hf O Hf O Hf O Hf O Hf O O Hf O Hf O O Hf O O O O O O O Hf Hf Be O P O Be P O O O O O O P Be O O Be P O O O O", "tags": "1010110000001111001011010011000100110011101000010101110010110100101101102112222212121122122122212121111111122221112221122112111222121212212112111111111111111111111111", "positions_angstrom": [[9.879, 7.395, 10.723], [6.463, 9.793, 5.251], [8.314, 5.912, 12.244], [7.145, 3.904, 5.632], [5.536, 5.515, 12.17], [9.334, 0.774, 9.018], [5.062, 9.721, 6.089], [4.737, 3.018, 6.175], [2.286, 0.317, 6.169], [1.471, 7.931, 7.438], [6.609, 5.971, 8.524], [3.157, 4.156, 7.905], [2.101, 5.581, 11.814], [9.663, 5.883, 11.308], [1.213, 8.088, 9.002], [3.078, 4.487, 12.515], [5.326, 6.929, 8.15], [5.747, 4.28, 6.367], [2.551, 7.022, 12.353], [3.699, 2.698, 7.365], [0.286, 8.647, 10.188], [4.898, 3.246, 11.03], [3.79, 0.089, 5.533], [4.657, 4.195, 12.323], [8.681, 3.822, 6.2], [6.807, 9.943, 8.519], [9.893, 9.942, 9.78], [4.134, 8.45, 10.846], [4.597, 8.189, 5.98], [6.177, 4.528, 7.918], [0.676, 4.201, 8.544], [3.954, 2.217, 10.16], [8.748, 3.639, 7.82], [8.982, 10.395, 5.312], [0.506, 5.398, 12.096], [6.871, 5.996, 10.077], [1.889, 9.407, 6.881], [8.011, 6.479, 7.804], [9.764, 2.176, 9.732], [7.694, 0.732, 8.992], [2.149, 4.226, 9.169], [4.516, 2.015, 8.584], [4.291, 1.122, 13.954], [9.978, 0.842, 7.528], [9.97, 1.032, 5.913], [5.452, 10.163, 7.629], [8.366, 7.775, 5.489], [2.466, 2.87, 10.007], [2.732, 6.909, 7.186], [1.395, 9.089, 11.27], [0.962, 0.732, 5.305], [3.228, 9.566, 12.959], [3.732, 0.973, 11.166], [2.807, 8.517, 11.818], [9.45, 2.54, 5.553], [2.49, 1.681, 7.043], [6.543, 7.813, 12.011], [7.912, 9.303, 5.83], [5.675, 8.897, 11.19], [6.466, 9.077, 9.803], [9.066, 6.73, 6.544], [6.838, 6.282, 11.652], [4.341, 6.862, 6.84], [4.889, 5.607, 5.935], [4.23, 0.311, 12.598], [9.337, 5.275, 5.862], [9.74, 3.673, 9.088], [5.678, 10.205, 12.13], [0.046, 7.358, 6.874], [2.336, 5.474, 10.189], [9.319, 4.762, 10.194], [7.828, 9.237, 7.464], [9.188, 7.535, 22.449], [3.977, 0.794, 16.626], [6.436, 0.403, 19.888], [-0.199, -1.215, 22.17], [6.52, 5.784, 23.54], [5.368, 0.535, 23.98], [3.929, 0.533, 22.46], [2.56, 7.526, 23.922], [5.918, 5.86, 18.361], [0.116, 4.035, 23.985], [1.135, 0.593, 20.12], [5.369, 4.038, 23.98], [5.239, 3.843, 16.163], [8.937, 0.505, 20.339], [6.52, 2.286, 23.545], [2.559, 4.03, 23.933], [3.556, 4.061, 20.384], [-0.198, 2.283, 22.173], [9.185, 0.535, 22.452], [2.266, 5.61, 19.886], [2.523, -1.217, 21.974], [5.048, 2.283, 22.164], [2.56, 0.525, 23.938], [3.693, 7.247, 20.152], [9.187, 4.035, 22.448], [3.703, 0.658, 20.291], [0.116, 0.532, 23.989], [1.128, 7.542, 20.224], [6.456, 7.692, 19.948], [7.306, 3.009, 14.967], [9.174, 2.284, 18.574], [4.899, 0.55, 18.543], [-0.111, 0.527, 18.309], [1.43, 6.431, 17.968], [-0.166, 7.685, 18.727], [5.05, 5.781, 22.154], [3.931, 4.031, 22.459], [2.526, 5.771, 21.974], [7.807, 0.539, 23.917], [7.438, 5.786, 19.862], [3.806, -1.148, 18.65], [1.012, 3.928, 19.728], [1.268, 5.78, 23.559], [1.267, 2.28, 23.565], [7.776, 2.285, 21.96], [3.315, 5.015, 18.079], [5.271, 3.953, 18.168], [7.776, -1.211, 21.96], [6.517, -1.214, 23.543], [3.879, 2.406, 18.418], [2.239, -1.12, 19.902], [7.807, 7.536, 23.91], [2.318, 2.313, 19.843], [9.045, -1.218, 18.362], [7.716, -1.191, 19.87], [2.524, 2.273, 21.981], [0.117, 7.533, 23.987], [3.933, 7.531, 22.451], [6.131, -1.29, 17.673], [1.269, -1.219, 23.561], [1.601, 1.674, 17.909], [-0.196, 5.786, 22.165], [7.641, 2.22, 19.872], [5.368, 7.535, 23.973], [7.808, 4.039, 23.912], [8.972, 7.536, 20.33], [7.778, 5.783, 21.958], [6.48, 2.047, 18.018], [6.418, 3.919, 19.895], [5.046, -1.215, 22.158], [8.056, 1.985, 16.574], [4.891, 7.618, 18.558], [7.545, 6.554, 15.344], [7.272, 8.047, 15.748], [6.513, -1.18, 16.101], [7.727, 4.161, 17.278], [10.042, 3.751, 19.052], [6.135, 4.019, 14.921], [3.65, 7.155, 16.985], [7.291, 0.14, 16.065], [8.909, 5.908, 15.823], [1.032, -1.241, 18.259], [5.251, -1.034, 15.292], [10.16, 4.395, 17.526], [2.633, 5.993, 16.98], [2.948, 1.743, 17.21], [5.277, 3.592, 13.714], [8.725, 6.246, 18.245], [4.419, 0.32, 15.231], [8.911, 5.13, 17.119], [8.926, 4.16, 20.219], [6.56, 5.477, 14.82], [2.237, 5.392, 15.719], [9.733, 1.035, 16.502]]}, "run_times": ["melt and quench of 2 cells with the learned potential PET-MAD, 64 runs (166 atoms): 2,256 to 5,092 s each on 4 vCPUs (AMD EPYC, Intel Xeon).", "r²SCAN relaxation, 126 runs (166 atoms): 120 to 810 s each on 16 vCPUs (AMD EPYC, Intel Xeon).", "HSE06 single point, 4 runs (166 atoms): 592 to 668 s each on 16 vCPUs (AMD EPYC, Intel Xeon)."]}